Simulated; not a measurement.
{"formula": "Ba3In3Ga", "space_group": "C2/m", "property": "relaxed structure and formation energy", "method": {"name": "r²SCAN", "program": "dft", "known_error": "On alloys and other crystals with few anions or none in our tests, it missed measured formation enthalpies by 0.05 eV per atom and volumes by 1.5% on average. Its competing phases and elements may have used any of our builds. Put on one zero, their energies agreed within 0.13 meV per atom in nine of ten, but about one magnetic run in fifty ended in another state."}, "notes": ["A learned potential took the relaxation's first steps, and DFT finished it. No distortion of lower symmetry was looked for, except any that an order of spins or orbitals brings, so the crystal may be unstable against one.", "The hull is built from a list of measured and predicted phases of these elements, in the same method. Most of those were relaxed by a learned potential and then loosely by DFT, which in a few left the potential's cell as it was.", "The states at the Fermi level are averaged over about 0.1 eV.", "A label such as Ba1 counts that element's sites, in the structure's order.", "The formation energy is relative to bcc Ba, tetragonal In and α-Ga.", "Our list of phases has no other structure of this formula, so none was compared."], "structure": {"cell": {"a": 13.333, "b": 4.676, "c": 17.262, "beta": 108.93}, "sites": [["Ba", "4i", 0.0182, 0, 0.3942], ["Ba", "4i", 0.1115, 0, 0.9203], ["Ba", "4i", 0.2421, 0, 0.2394], ["In", "4i", 0.3188, 0, 0.4596], ["In", "4i", 0.3992, 0, 0.9211], ["In", "4i", 0.4675, 0, 0.7629], ["Ga", "4i", 0.2866, 0, 0.6157]], "relaxed_in": "r²SCAN", "before_relaxation": {"source": "a calculated one from the Alexandria database", "space_group": "C2/m", "cell": {"a": 13.424, "b": 4.651, "c": 17.457, "beta": 108.52}, "sites": [["Ba", "4i", 0.0158, 0, 0.3929], ["Ba", "4i", 0.1133, 0, 0.9206], ["Ba", "4i", 0.2408, 0, 0.2389], ["In", "4i", 0.3202, 0, 0.4603], ["In", "4i", 0.3993, 0, 0.9215], ["In", "4i", 0.472, 0, 0.7641], ["Ga", "4i", 0.2884, 0, 0.6171]]}}, "values": {"formation_energy_eV_per_atom": -0.56, "energy_above_hull_meV_per_atom": 35, "cohesive_energy_eV_per_atom": 2.87, "band_gap_eV": 0.0, "states_at_fermi_level_per_eV_per_atom": 0.49, "unenhanced_sommerfeld_coefficient_mJ_per_K2_per_mol_of_atoms": 1.16, "density_g_per_cm3": 5.39, "volume_Å3_per_atom": 36.35, "magnetic_order": "none", "dimensions_of_bonding": 3, "is_polar": false, "nearest_neighbours_Å": {"In–Ga": 2.82, "In–In": 3.15, "Ba–Ga": 3.53, "Ba–In": 3.6}, "neighbours": {"Ba1": "4 Ga (2 at 3.54, 1 at 4.01 and 1 at 4.31 Å), 7 In at 3.61 to 3.97 Å and 3 Ba (1 at 3.84 and 2 at 4.45 Å)", "Ba2": "7 In at 3.63 to 3.83 Å and 8 Ba at 4.48 to 4.68 Å", "Ba3": "2 Ga at 3.53 Å, 6 In at 3.60 to 3.89 Å and 8 Ba at 4.45 to 4.68 Å", "In1": "3 Ga (2 at 2.82 and 1 at 2.86 Å), 2 In at 3.53 Å and 6 Ba at 3.60 to 3.97 Å", "In2": "2 In at 3.15 Å (110° apart) and 7 Ba at 3.64 to 3.83 Å", "In3": "1 Ga at 2.88 Å, 1 In at 3.15 Å (Ga–In–In 112°) and 7 Ba (6 at 3.63 and 1 at 3.89 Å)", "Ga": "4 In (2 at 2.82, 1 at 2.86 and 1 at 2.88 Å) and 5 Ba (2 at 3.53, 2 at 3.54 and 1 at 4.01 Å)"}, "lowest_mixture_of_other_formulas": [{"formula": "BaIn", "space_group": "Cmcm", "share_of_atoms": 0.571, "formation_energy_eV_per_atom": -0.579, "structure_is_from": "the Materials Project"}, {"formula": "BaGa2", "space_group": "P6/mmm", "share_of_atoms": 0.214, "formation_energy_eV_per_atom": -0.577, "structure_is_from": "the Materials Project"}, {"formula": "BaIn2", "space_group": "Imma", "share_of_atoms": 0.214, "formation_energy_eV_per_atom": -0.655, "structure_is_from": "the Materials Project"}], "energy_above_that_mixture_meV_per_atom": 35}, "notes_on_the_results": {"notes": ["No moments survive from a start with parallel spins."]}, "run_times": {"relaxation_and_ground_state": ["The learned potential PET-MAD, first guess at the structure, which DFT may not use (14 atoms): 11 s on 4 vCPUs (AMD EPYC).", "r²SCAN single point (14 atoms, 25 k-points, spin-polarised): 38 s on 4 vCPUs (AMD EPYC).", "r²SCAN single point, 2 runs (14 atoms, 80 k-points, light settings): 11 s and 16 s (spin-polarised) on 16 vCPUs (AMD EPYC).", "r²SCAN relaxation, 2 runs (14 atoms): 28 s (108 k-points, 7 steps) and 42 s (225 k-points, 6 steps) on 16 vCPUs (AMD EPYC).", "r²SCAN single point with band energies (14 atoms, 108 k-points, bands at 144 k-points): 33 s on 16 vCPUs (AMD EPYC).", "Together these used 38 vCPU-minutes."]}}